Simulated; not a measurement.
{"formula": "ScTaS4", "space_group": "C2/m", "property": "infrared spectrum", "method": {"name": "r²SCAN+rVV10, from the harmonic vibrations at Γ and the Born charges, with the response to a field in r²SCAN", "program": "dft", "known_error": "In our tests of r²SCAN on 200 measured infrared and Raman lines of 41 crystals, half of the frequencies were within 1.6% and nine in ten within 7%, soft ones worst, but no intensity was compared with a measurement."}, "notes": ["By symmetry, the optical modes are 4Ag + 2Bg, seen in Raman spectra alone; and 3Au + 6Bu, seen in infrared spectra alone.", "Only a few kinds of bond are examined in naming a mode's motion, so it may also stretch others.", "The lines are at their harmonic, transverse frequencies, and a negative one is imaginary. Stability away from Γ wasn't calculated. Intensities are areas, averaged over directions and for a mole of the formula as it's written. A relative one has the largest as 100, and is null where symmetry forbids the line. Brackets give the direction of the field that is absorbed. Only the main shares of the kinetic energy are given.", "The values leave out spin–orbit coupling."], "caution": "Some of these results are doubtful; see the notes after them.", "values": {"infrared_active_lines": 9, "strongest_line_cm-1": null}, "structure": {"cell": {"a": 13.129, "b": 3.543, "c": 6.21, "beta": 118.15}, "sites": [["Sc", "2a", 0, 0, 0], ["Ta", "2d", 0, 0.5, 0.5], ["S", "4i", 0.1239, 0, 0.7782], ["S", "4i", 0.3781, 0, 0.6947]], "relaxed_in": "r²SCAN+rVV10", "starting_structure": "a calculated one from the Alexandria database"}, "ground_state": {"method": "r²SCAN+rVV10", "program": "dft", "energy_above_hull_meV_per_atom": 20, "magnetic_order": "none"}, "notes_on_the_results": {"notes": ["In r²SCAN+rVV10 the least direct gap is only 0.24 eV, under our limit of 0.3 eV, below which the response to a field may not be converged. So the spectrum's numbers are only as calculated, and the instability is unsure too. None but the number of lines counts as a value.", "The mode at 120i cm⁻¹ would give the strongest line if its frequency were real.", "The Born charges, as means over directions and each element's atoms, are 3.46 for Sc, 7.61 for Ta and −2.77 for S. A line's dipole needn't follow from the mean Born charges, since their principal values run from 0.82 to 5.76 for Sc, from 3.18 to 11.69 for Ta and from −5.55 to −0.97 for S.", "An imaginary frequency means that in r²SCAN+rVV10 the crystal would distort along that vibration. Moving the atoms along the vibration at 120i cm⁻¹ would lower the space group to C2.", "The remaining notes are on the crystal's structure and ground state.", "In r²SCAN+rVV10, a gap as narrow as this crystal's is often half the real one, or less."]}, "run_times": {"this_property": ["r²SCAN+rVV10 finite-difference Γ-point phonons with their ground state (6 atoms, 288 k-points): 67 s on 16 vCPUs (Intel Xeon).", "r²SCAN DFPT permittivity and Born charges with their ground state (6 atoms, 288 k-points, 2,400-point k-mesh for the density and further k-points of its own for the field's response): 91 s on 16 vCPUs (Intel Xeon).", "Together these used 42 vCPU-minutes."]}}